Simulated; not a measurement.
{"formula": "HfSe2", "space_group": "R-3m", "property": "band gap", "method": {"name": "HSE06, without phonons or spin–orbit coupling, but for the values that name the coupling", "program": "dft", "known_error": "In our tests on 150 semiconductors to which it gave 1 to 4 eV, HSE06 missed the measured gap by 0.3 eV on average, and was up to about 1 eV too narrow in ionic ones."}, "notes": ["The change that spin–orbit coupling makes to the gap is from HSE06 made self-consistent with it.", "In our tests on 16 gaps under 4 eV, HSE06 with the coupling was 0.2 eV narrower than measured on average, and it can be 1 eV narrower in an ionic crystal.", "Coordinates of k are in the reciprocal axes of the conventional cell."], "values": {"band_gap_eV": 1.03, "gap_type": "indirect", "valence_top_at": "Γ", "conduction_bottom_at": "zone-boundary point k = (0, 0.5, 1)", "least_direct_gap_eV": 2.23, "least_direct_gap_at": "Γ", "band_gap_with_spin_orbit_eV": 0.83, "least_direct_gap_with_spin_orbit_eV": 1.97}, "measured": ["Measured on HfSe2 (CdI2-type layered hexagonal, P-3m1): band gap 1.22 eV (single crystal, 300 K, optical absorption).", "Measured on HfSe2 (P-3m1): band gap 1.1 eV.", "Measured on HfSe2 (P-3m1): band gap 1.13 eV.", "Measured on HfSe2 (1T, P-3m1): smallest direct gap 2.02 eV (reflectivity)."], "structure": {"cell": {"a": 3.754, "c": 19.073}, "sites": [["Hf", "3a", 0, 0, 0], ["Se", "6c", 0, 0, 0.2517]], "relaxed_in": "r²SCAN+rVV10", "starting_structure": "a calculated one from the Alexandria database"}, "ground_state": {"method": "r²SCAN+rVV10", "program": "dft", "energy_above_hull_meV_per_atom": 9, "band_gap_eV": 0.68, "band_gap_with_spin_orbit_eV": 0.51, "magnetic_order": "none"}, "notes_on_the_results": {"notes": ["The remaining notes are on the crystal's structure and ground state.", "The crystal lies 9 meV per atom above another structure of this formula, one from the Materials Project in space group P-3m1."]}, "run_times": {"this_property": ["HSE06 single point with band energies, 2 runs (3 atoms): 7 s (49 k-points, bands at 1 k-point) and 35 s (196 k-points, bands at 5 k-points) on 16 vCPUs.", "HSE06+SOC single point with band energies (3 atoms, 49 k-points, bands at 1 k-point): 50 s on 16 vCPUs (Intel Xeon).", "Together these used 25 vCPU-minutes."]}}